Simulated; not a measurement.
{"formula": "Ca8Ir2Zn", "space_group": "Cm", "property": "electric field gradients and quadrupole couplings", "method": {"name": "r²SCAN", "program": "dft", "known_error": "These runs use's own PAW data, which differ from the ground state's."}, "notes": ["The gradients are for atoms at rest. Vzz is the tensor's principal value of largest size. A coupling is the size of eQVzz/h, for the isotope's tabulated quadrupole moment Q (Stone, IAEA, INDC(NDS)-0833, 2021). A site's number counts its element's sites in the structure's order.", "Spin–orbit coupling is left out, which can move the gradients at and beside Ir. In our tests it moved some heavy elements' by next to nothing, and Bi's in Bi₂Se₃ by over half."], "caution": "Some of these results are doubtful; see the notes after them.", "structure": {"cell": {"a": 8.939, "b": 13.085, "c": 5.783, "beta": 103.7}, "sites": [["Ca", "2a", 0, 0, 0], ["Ca", "2a", 0.2397, 0, 0.5796], ["Ca", "4b", 0.1166, 0.2578, 0.7851], ["Ca", "4b", 0.3144, 0.3639, 0.3689], ["Ca", "4b", 0.4199, 0.1368, 0.1989], ["Ir", "4b", 0.1179, 0.1849, 0.2872], ["Zn", "2a", 0.6176, 0, 0.8753]], "relaxed_in": "r²SCAN", "starting_structure": "a calculated one from the Alexandria database"}, "values": {"sites": {"Ca1": {"Vzz_1e21_V_per_m2": 2.32, "asymmetry": 0.7, "isotope": "43Ca", "quadrupole_coupling_size_MHz": 2.29, "highest_NQR_line_MHz": 0.465}, "Ca2": {"Vzz_1e21_V_per_m2": 2.87, "asymmetry": 0.32, "isotope": "43Ca", "quadrupole_coupling_size_MHz": 2.83, "highest_NQR_line_MHz": 0.601}, "Ca3": {"Vzz_1e21_V_per_m2": -3.72, "asymmetry": 0.47, "isotope": "43Ca", "quadrupole_coupling_size_MHz": 3.67, "highest_NQR_line_MHz": 0.769}, "Ca4": {"Vzz_1e21_V_per_m2": -2.0, "asymmetry": 0.45, "isotope": "43Ca", "quadrupole_coupling_size_MHz": 1.97, "highest_NQR_line_MHz": 0.413}, "Ca5": {"Vzz_1e21_V_per_m2": 2.76, "asymmetry": 0.54, "isotope": "43Ca", "quadrupole_coupling_size_MHz": 2.72, "highest_NQR_line_MHz": 0.566}, "Ir": {"Vzz_1e21_V_per_m2": -7.23, "asymmetry": 0.28, "Vzz_axis": "at 75° to its shortest bond (to Ca)", "isotope": "191Ir", "quadrupole_coupling_size_MHz": 143, "highest_NQR_line_MHz": 72.2}, "Zn": {"Vzz_1e21_V_per_m2": -2.69, "asymmetry": 0.65, "isotope": "67Zn", "quadrupole_coupling_size_MHz": 7.92, "highest_NQR_line_MHz": 2.22}}}, "ground_state": {"method": "r²SCAN", "program": "dft", "energy_above_hull_meV_per_atom": 59, "magnetic_order": "none"}, "notes_on_the_results": {"notes": ["By Löwdin's projections in the DFT code, Ir's d orbitals hold 8.41 electrons, and dxy + dx²−y² − (dxz + dyz)/2 − dz² is 0.00, with z along the axis of Vzz. These counts move charge from anions to cations, so they compare only between sites with like neighbours, and to about 0.03 electron. A positive imbalance makes Vzz more positive, but uneven p orbitals, which aren't counted, often outweigh it.", "The gradient at Ir is less sure than the known error says.", "At Ca1, Ca2, Ca3, Ca4, Ca5 and Zn, a coarser mesh of k-points may change the gradient by up to a quarter, or by 0.04 × 10²¹ V/m² where it is small."]}, "run_times": {"this_property": ["r²SCAN single point with electric field gradients (11 atoms, 640 k-points): 5.1 min on 4 vCPUs (Intel Xeon).", "r²SCAN single point with electric field gradients on a coarser k-mesh as a check (11 atoms, 324 k-points): 57 s on 4 vCPUs (Intel Xeon).", "r²SCAN single point (11 atoms, 324 k-points): 32 s on 16 vCPUs (AMD EPYC).", "Together these used 33 vCPU-minutes."]}}